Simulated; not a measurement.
{"film": "amorphous In–Ga–Mg oxide (In:Ga:Mg = 1:1:1)", "defect": "one added H", "series": "Added H atoms in amorphous In–Ga–Mg oxide (In:Ga:Mg = 1:1:1), from site to site", "method": "Plane-wave PAW DFT in our DFT code, at the one k-point (¼, ¼, ¼) and at the film's own fixed lattice. r²SCAN found the structures, with the middle of a smooth cutoff at 330 eV in the searches and then at 540 eV. HSE06, DD-PBE0 and HISS are single points at those structures, at 510 eV. DD-PBE0 has 1/ε∞ = 0.3 of exact exchange, by the film's calculated ε∞, and HISS is a double range-separated hybrid. An even number of electrons was relaxed without spin, and then tested for a lower magnetic state in r²SCAN, but in the hybrids only at saddles with a narrow gap. \"HSE06, relaxed\" is no single point, but has each structure converged again in HSE06. At each charge DFT relaxed starting structures about the site, and for a full shell that stayed there a learned potential proposed more. The lowest form at the site was taken, which needn't be the lowest in the cell. Where hops were searched, it then settled, step by step, into any lower minimum that it reaches with its electrons kept, either over less than 0.2 eV or, if that minimum is no hop away, by a way no higher than its lowest hop. Values are for the settled form unless they say otherwise. H was searched throughout one sphere, of radius 3.5 Å about an O, so its forms lie at different places. At +1 it's a hydroxyl. At −1 it was searched as H⁻ on metal, and separately as a hydroxyl beside two electrons that metals trap within 4.2 Å of the H, and a level takes the lower of those in each method unless it says otherwise. That second search mostly began by drawing two metals together as the O between them made way, or by making room for a lone pair on any Sn, Sb or Ge. It had no learned potential, hops or settling, so how fast its form arises is unknown, and charge 0 wasn't started from it. A hop moves an O or H by over 1.5 Å to another site, or changes what an H is bonded to. It keeps any trapped electrons at every minimum and saddle on its way, and in r²SCAN has a barrier back of at least 0.15 eV. Its barrier is r²SCAN's highest saddle over the start, with no zero-point energy or correction for images. Where it has several, those within 0.1 eV of that one were tested too, and some lower ones, as where its prefactor is large. Its rate adds the waiting time over any of them that lengthens the wait by a quarter or more in some method. An untested one may still be the slowest. A rate is along that one way, and counts no time in any minimum but the start. A hop's end may fall further. A single hop may be undone, so these aren't the activation energies of diffusion. Climbing-image nudged elastic bands (NEBs) ran towards the likeliest neighbouring minima. A saddle was sought at each hump, and any that converged was relaxed down both sides, until saddles, or NEBs with no hump, joined the two ends, or a few rounds had run. The lowest hops found are given, with each sort of end in turn. Rates are from harmonic transition-state theory with quantum modes and no thermal expansion, times Skodje and Truhlar's tunnelling factor for a parabolic barrier. A prefactor is one saddle's rate divided by exp(−barrier/kT), so it includes the zero-point energy, which the barrier leaves out. Every method's rate has r²SCAN's prefactor, in which any other mode within 15 cm⁻¹ of zero counts as 15. The modes are the whole cell's, at the lower cutoff. Structures and charges are r²SCAN's. A metal counts as bonded to O and to H within 2.65 and 2.45 Å for In, 2.35 and 2.2 Å for Ga and 2.65 and 2.45 Å for Mg. A bond to O is broken or made if it passes that by 0.15 Å on both sides. Coordinates are in Å from the O, the vacant site, the H or the middle of two H.", "film's_making": "The film is modelled by 6 cubic and periodic cells of 154 atoms, with no surface and no hydrogen of their own. They're fully oxidised (In at +3, Ga at +3, Mg at +2), so no cation dopes them, and they have no carriers. A learned potential cooled each from a melt, at 30 K/ps from 1,900 to 700 K, at no pressure. Its cations began mixed at random, and cells so small can't show whether they would separate. r²SCAN relaxed the cells to zero pressure, though a cube keeps a shear stress, mostly of 1 to 2 GPa, and aged them: it put a vacancy (neutral, and +2) or a proton at each O, or a hydride beside each metal atom, relaxed, undid that and relaxed again, and kept forms that were over 0.04 eV lower with no O–O or metal–metal bond. A wider search can still find lower ones. A sputtered or ALD film isn't made so, and its structure may differ.", "known_errors": "A random sample of defects was repeated, across some tens of amorphous oxides of In or Sn with various other cations. At the same structures, 55 r²SCAN barriers differed in VASP by 0.04 eV (root mean square; 5% of their mean). Against the RPA at the same structures, 227 barriers differed by 14% of their mean in r²SCAN, 8% in HSE06, 7% in DD-PBE0 and 18% in HISS (root mean squares). On average r²SCAN's were 7% lower, and HISS's 7% higher. The following tests are of the same methods in amorphous In–Ga–Zn oxides, and not in this film. At 34 sites r²SCAN's search was repeated with twice the effort and another seed. Of their 50 lowest barriers, 37 stayed within 0.05 eV. The rest moved by a median of 24%, and three several-fold, mostly as the defect began in another form. At the full cutoff and with opposite finite differences, 12 hops' r²SCAN prefactors moved by 0.08 of a decade (root mean square; 20%), but the harmonic approximation itself wasn't tested. Converged again in cells eight times as large, in r²SCAN at the lower cutoff, 61 barriers moved by 0.10 eV (root mean square; 12% of their mean), and most where the defect rearranges the film widely. Nine more had saddles whose filled level lay over r²SCAN's conduction edge or within 0.3 eV of it, and at least four of those ionised. Even with their electrons kept at the defect, the nine fell by 25% on average (17% in HSE06 at those structures), and two by over 75%. ", "lab_check": "Nothing that this method gives for defects in this film has been checked against measurements. Against six measured amorphous oxides with Sn or Mg, HSE06's gaps were on average 31% too narrow, and HISS's and DD-PBE0's 12 and 15% off (root mean squares). What follows is of the same method in oxides of In, Ga and Zn alone. We found no measurement of single hops in a film, or of H⁻'s, so only H⁺'s long-range diffusion was tested. For H⁺ in crystalline In₂O₃, HSE06's diffusivity at 450 °C was 6 times the measured one, within our bar of 30 times, but its activation energy was 44% (0.21 eV) too high, which misses our bar of 25%. In amorphous InGaZnO₄, HSE06's diffusivity (a geometric mean of eight cells) was off from four measured ones by a factor of 12 (from the logarithms' root mean square), within the bar of 30, being about 12 times too low at 100 °C and 19 times too high at 400. Its activation energy was 54% (0.44 eV) over the slope through those four, which misses the bar of 25%, and the other methods' were 46 to 68% over. The search was widened after the first comparison, in which HSE06 had a factor of 14 and 61%. The four are from one study, by way of a later paper's figure, of films rich in H whose ratio we took to be 1:1:1, and don't lie on one line: deuterium's slope up to 200 °C is 0.89 eV, and H's from 300 °C is 1.29. In crystalline ZnO, where we set no bar as measured slopes disagree, HSE06's diffusivity at 300 °C was about 85 times two measured ones, which traps may lower. Models of films' anneals and transistors' drift that were built on like calculations have missed their tests against measurements.", "cell": {"atoms": "In22 Ga22 Mg22 O88", "side_Å": 12.42, "film's_density_g/cm³": 5.2}, "site": "cell 6, site 140, an O that was chosen at random, apart from its cell's others", "charges": [{"charge": "+1", "start": {"hydrogen_is": "a hydroxyl", "hydrogen": [{"nearest_O_Å": 0.997, "next_O_Å": 1.67, "between_those_O_Å": 2.66, "nearest_O's_metals": "Mg at 2.08 Å (5 O), Mg at 2.09 Å (4 O), In at 2.10 Å (6 O)", "Bader_charge_e": 0.61}]}, "search": "17 relaxations at neighbouring places, 39 NEBs and 47 saddles", "hops": [{"hop": "the proton moves to another O", "saddles_on_the_way": 3, "at_the_highest": "H turns on its O", "H_moves_Å": [3.05], "film's_change": {"furthest_move": "O by 0.65 Å", "move_over_0.5_Å": "2 O and 2 In", "bonds_broken": "3 In–O", "bonds_made": "2 In–O and 1 Mg–O"}, "saddle": {"its_unstable_mode_moves_most": "H", "hydrogen": [{"nearest_O_Å": 0.967, "next_O_Å": 2.25, "between_those_O_Å": 2.89, "nearest_O's_metals": "Mg at 2.07 Å (4 O), Mg at 2.13 Å (5 O), In at 2.16 Å (6 O)", "Bader_charge_e": 0.56}], "atoms_within_3.5_Å_of_the_moving_H_xyz": "H 0.00 0.00 0.00; O -0.45 0.53 0.67; Mg 1.61 0.59 1.21; O 1.92 0.65 -0.97; In -2.20 0.39 -0.58; O 2.18 -1.36 0.72; O -1.51 -0.82 -2.25; O -0.68 2.13 -1.75; Ga 2.37 -1.11 -1.15; O -0.61 -2.24 1.87; Mg -1.50 1.32 2.27; O 0.91 -0.14 2.99; Ga 1.06 -2.73 1.39; In 1.24 1.78 -2.54; O -3.01 -1.49 0.04", "imaginary_wavenumber_cm⁻¹": 592}, "end": {"hydrogen_is": "a hydroxyl", "hydrogen": [{"nearest_O_Å": 1.023, "next_O_Å": 1.59, "between_those_O_Å": 2.61, "nearest_O's_metals": "Ga at 1.99 Å (5 O), Mg at 2.10 Å (5 O), In at 2.26 Å (5 O)", "Bader_charge_e": 0.63}]}, "end_over_the_start_eV": {"r²SCAN": 0.16, "HSE06": 0.12, "DD-PBE0": 0.13, "HISS": 0.14, "HSE06, relaxed": 0.11}, "barrier_eV": {"r²SCAN": 0.82, "HSE06": 0.83, "DD-PBE0": 0.82, "HISS": 0.8, "HSE06, relaxed": 0.82}, "barrier's_range_across_methods": {"eV": 0.03, "percent_of_their_mean": 4}, "zero-point_change_eV": -0.04, "rates": {"100 °C": {"prefactor_THz": 160.0, "log10_of_the_rate_per_second": {"r²SCAN": 3.1, "HSE06": 3.0, "DD-PBE0": 3.1, "HISS": 3.4, "HSE06, relaxed": 3.1}, "range_in_decades": 0.4, "H's_rate_over_D's": 1.5}, "250 °C": {"prefactor_THz": 150.0, "log10_of_the_rate_per_second": {"r²SCAN": 6.2, "HSE06": 6.2, "DD-PBE0": 6.3, "HISS": 6.5, "HSE06, relaxed": 6.2}, "range_in_decades": 0.3, "H's_rate_over_D's": 1.4}, "400 °C": {"prefactor_THz": 150.0, "log10_of_the_rate_per_second": {"r²SCAN": 8.0, "HSE06": 8.0, "DD-PBE0": 8.0, "HISS": 8.2, "HSE06, relaxed": 8.0}, "range_in_decades": 0.2, "H's_rate_over_D's": 1.3}}}, {"hop": "the proton moves to another O", "saddles_on_the_way": 1, "H_moves_Å": [1.86], "film's_change": {"furthest_move": "In by 0.49 Å", "bonds_made": "1 In–O and 1 Mg–O"}, "saddle": {"its_unstable_mode_moves_most": "H", "hydrogen": [{"nearest_O_Å": 1.155, "next_O_Å": 1.35, "between_those_O_Å": 2.47, "nearest_O's_metals": "Ga at 1.89 Å (4 O), Ga at 1.92 Å (4 O), Mg at 2.01 Å (6 O)", "Bader_charge_e": 0.62}], "atoms_within_3.5_Å_of_the_moving_H_xyz": "H 0.00 0.00 0.00; O 0.79 -0.44 0.71; O -1.03 0.12 -0.87; Mg -0.15 -2.12 0.14; Ga 0.97 0.54 2.32; O 1.16 2.31 -0.24; In -0.13 2.09 -1.73; Ga 2.58 -0.94 0.23; O -0.48 1.59 2.30; O -2.01 -1.97 0.83; O 1.78 -2.26 -0.80; In -0.68 -0.99 -2.74; In -3.11 -0.28 -0.17; Mg 0.08 3.09 1.16; O -1.07 -2.76 -1.68; O 0.20 0.78 -3.39", "imaginary_wavenumber_cm⁻¹": 774}, "end": {"hydrogen_is": "a hydroxyl", "hydrogen": [{"nearest_O_Å": 0.984, "next_O_Å": 1.92, "between_those_O_Å": 2.85, "nearest_O's_metals": "In at 2.21 Å (6 O), In at 2.31 Å (5 O), In at 2.40 Å (5 O)", "Bader_charge_e": 0.6}]}, "end_over_the_start_eV": {"r²SCAN": 0.5, "HSE06": 0.49, "DD-PBE0": 0.48, "HISS": 0.48}, "barrier_eV": {"r²SCAN": 0.95, "HSE06": 0.99, "DD-PBE0": 1.02, "HISS": 1.09, "HSE06, relaxed": 0.99}, "barrier's_range_across_methods": {"eV": 0.14, "percent_of_their_mean": 14}, "zero-point_change_eV": -0.13, "rates": {"100 °C": {"prefactor_THz": 1300.0, "log10_of_the_rate_per_second": {"r²SCAN": 2.2, "HSE06": 1.8, "DD-PBE0": 1.3, "HISS": 0.4, "HSE06, relaxed": 1.7}, "range_in_decades": 1.9, "H's_rate_over_D's": 4.0}, "250 °C": {"prefactor_THz": 420.0, "log10_of_the_rate_per_second": {"r²SCAN": 5.4, "HSE06": 5.1, "DD-PBE0": 4.8, "HISS": 4.1, "HSE06, relaxed": 5.1}, "range_in_decades": 1.3, "H's_rate_over_D's": 2.6}, "400 °C": {"prefactor_THz": 240.0, "log10_of_the_rate_per_second": {"r²SCAN": 7.2, "HSE06": 7.0, "DD-PBE0": 6.7, "HISS": 6.2, "HSE06, relaxed": 7.0}, "range_in_decades": 1.0, "H's_rate_over_D's": 2.1}}, "notes": ["At the end, relaxing in HSE06 led to another structure, with a move of 0.6 Å, so that has no value."]}, {"hop": "the proton moves to another O", "saddles_on_the_way": 4, "at_the_highest": "H turns on its O", "H_moves_Å": [3.93], "film's_change": {"furthest_move": "O by 0.68 Å", "move_over_0.5_Å": "1 O and 2 In", "bonds_broken": "4 In–O and 1 Mg–O", "bonds_made": "2 In–O and 1 Mg–O"}, "saddle": {"its_unstable_mode_moves_most": "H", "hydrogen": [{"nearest_O_Å": 0.971, "next_O_Å": 2.32, "between_those_O_Å": 3.04, "nearest_O's_metals": "Ga at 1.90 Å (4 O), In at 2.13 Å (5 O)", "Bader_charge_e": 0.58}], "atoms_within_3.5_Å_of_the_moving_H_xyz": "H 0.00 0.00 0.00; O 0.53 -0.40 -0.71; Mg -0.31 -0.70 2.07; O 0.69 1.04 1.96; In -0.11 0.94 -2.23; Ga 0.73 -2.29 -0.59; O -2.07 -0.51 1.32; O -2.05 1.03 -1.37; O 0.45 -2.44 1.24; O 2.33 2.40 -0.30", "imaginary_wavenumber_cm⁻¹": 470}, "end": {"hydrogen_is": "a hydroxyl", "hydrogen": [{"nearest_O_Å": 0.99, "next_O_Å": 1.87, "between_those_O_Å": 2.85, "nearest_O's_metals": "Ga at 1.91 Å (4 O), In at 2.13 Å (5 O)", "Bader_charge_e": 0.61}]}, "end_over_the_start_eV": {"r²SCAN": 1.02, "HSE06": 0.99, "DD-PBE0": 0.99, "HISS": 1.01, "HSE06, relaxed": 0.98}, "barrier_eV": {"r²SCAN": 1.2, "HSE06": 1.18, "DD-PBE0": 1.18, "HISS": 1.2, "HSE06, relaxed": 1.17}, "barrier's_range_across_methods": {"eV": 0.03, "percent_of_their_mean": 2}, "zero-point_change_eV": -0.01, "rates": {"100 °C": {"prefactor_THz": 20.0, "log10_of_the_rate_per_second": {"r²SCAN": -2.9, "HSE06": -2.6, "DD-PBE0": -2.7, "HISS": -2.9, "HSE06, relaxed": -2.6}, "range_in_decades": 0.4, "H's_rate_over_D's": 1.4}, "250 °C": {"prefactor_THz": 21.0, "log10_of_the_rate_per_second": {"r²SCAN": 1.7, "HSE06": 2.0, "DD-PBE0": 1.9, "HISS": 1.7, "HSE06, relaxed": 2.0}, "range_in_decades": 0.3, "H's_rate_over_D's": 1.3}, "400 °C": {"prefactor_THz": 22.0, "log10_of_the_rate_per_second": {"r²SCAN": 4.4, "HSE06": 4.5, "DD-PBE0": 4.5, "HISS": 4.3, "HSE06, relaxed": 4.6}, "range_in_decades": 0.2, "H's_rate_over_D's": 1.3}}}]}, {"charge": "−1", "start": {"hydrogen_is": "H on metal", "hydrogen": [{"nearest_O_Å": 2.401, "its_metals": "In at 1.74 Å (4 O), Mg at 2.07 Å (5 O)", "Bader_charge_e": -0.46}]}, "search": "22 relaxations at neighbouring places, 19 NEBs and 25 saddles", "hops": [{"hop": "from H on metal to a hydroxyl", "saddles_on_the_way": 2, "H_moves_Å": [2.52], "film's_change": {"furthest_move": "O by 0.64 Å", "move_over_0.5_Å": "2 O and 2 In", "bonds_broken": "2 In–O and 1 Mg–O", "bonds_made": "2 In–O"}, "saddle": {"its_unstable_mode_moves_most": "H", "hydrogen": [{"nearest_O_Å": 1.492, "its_metals": "In at 1.80 Å (3 O)", "Bader_charge_e": 0.0}], "atoms_within_3.5_Å_of_the_moving_H_xyz": "H 0.00 0.00 0.00; O -0.54 -0.24 -1.37; In 0.57 -0.63 1.59; Ga 1.12 -0.72 -2.03; O -1.42 -1.33 2.18; In -1.30 1.86 -1.94; O 1.45 2.72 0.34; O 2.75 -0.02 -1.43; In 2.99 1.30 0.13; O 0.69 2.10 -2.44; In -2.35 -1.43 -1.82; O 2.02 -2.26 1.37; O -1.81 2.80 -0.09; O -1.79 -2.84 -0.43; Mg -0.56 3.06 1.42", "imaginary_wavenumber_cm⁻¹": 802}, "end": {"hydrogen_is": "a hydroxyl", "hydrogen": [{"nearest_O_Å": 0.974, "next_O_Å": 2.28, "between_those_O_Å": 3.25, "nearest_O's_metals": "Ga at 1.89 Å (4 O), In at 2.34 Å (5 O), In at 2.57 Å (6 O)", "Bader_charge_e": 0.58}], "trapped_electrons": {"of_the_highest_filled_level": "In with 3 O has 30% (and gains 0.98 e), In with 4 O has 7% (and gains 0.18 e)", "closest_of_those_metals": "In–In at 2.94 Å, against 3.47 in the perfect film"}}, "end_over_the_start_eV": {"r²SCAN": -0.15, "HSE06": -0.21, "DD-PBE0": -0.18, "HISS": -0.1, "HSE06, relaxed": -0.23}, "barrier_eV": {"r²SCAN": 0.59, "HSE06": 0.64, "DD-PBE0": 0.7, "HISS": 0.82, "HSE06, relaxed": 0.65}, "barrier's_range_across_methods": {"eV": 0.23, "percent_of_their_mean": 34}, "zero-point_change_eV": -0.06, "rates": {"100 °C": {"prefactor_THz": 31.0, "log10_of_the_rate_per_second": {"r²SCAN": 5.5, "HSE06": 4.9, "DD-PBE0": 4.1, "HISS": 2.4, "HSE06, relaxed": 4.7}, "range_in_decades": 3.1, "H's_rate_over_D's": 2.2}, "250 °C": {"prefactor_THz": 17.0, "log10_of_the_rate_per_second": {"r²SCAN": 7.5, "HSE06": 7.1, "DD-PBE0": 6.5, "HISS": 5.3, "HSE06, relaxed": 7.0}, "range_in_decades": 2.2, "H's_rate_over_D's": 1.8}, "400 °C": {"prefactor_THz": 13.0, "log10_of_the_rate_per_second": {"r²SCAN": 8.7, "HSE06": 8.3, "DD-PBE0": 7.9, "HISS": 7.0, "HSE06, relaxed": 8.2}, "range_in_decades": 1.7, "H's_rate_over_D's": 1.6}}}, {"hop": "H moves among the metals", "saddles_on_the_way": 1, "H_moves_Å": [3.84], "film's_change": {"furthest_move": "O by 1.05 Å", "move_over_0.5_Å": "7 O, 1 Mg and 1 In", "bonds_broken": "5 In–O and 1 Mg–O", "bonds_made": "5 In–O, 1 Ga–O and 1 Mg–O"}, "saddle": {"its_unstable_mode_moves_most": "H", "hydrogen": [{"nearest_O_Å": 2.296, "its_metals": "Ga at 1.80 Å (4 O), In at 2.18 Å (5 O)", "Bader_charge_e": -0.49}], "atoms_within_3.5_Å_of_the_moving_H_xyz": "H 0.00 0.00 0.00; Ga -0.19 -1.04 1.46; In 0.74 -1.40 -1.50; O 1.26 -1.84 0.55; O 0.75 2.35 -0.19; O -1.94 -0.16 1.59; In -2.55 -0.59 -0.48; O -1.28 -2.02 -1.22; Mg 2.59 1.02 0.23; O -2.25 1.67 -0.38; O 2.81 -0.37 -1.37; Mg -0.80 2.86 -1.30; O 0.69 -0.70 3.10; Ga -2.48 1.64 1.48", "imaginary_wavenumber_cm⁻¹": 100}, "end": {"hydrogen_is": "H on metal", "hydrogen": [{"nearest_O_Å": 2.474, "its_metals": "In at 1.96 Å (5 O), Ga at 2.09 Å (4 O)", "Bader_charge_e": -0.53}]}, "end_over_the_start_eV": {"r²SCAN": 0.52, "HSE06": 0.56, "DD-PBE0": 0.59, "HISS": 0.67, "HSE06, relaxed": 0.55}, "barrier_eV": {"r²SCAN": 0.84, "HSE06": 0.88, "DD-PBE0": 0.93, "HISS": 1.07, "HSE06, relaxed": 0.88}, "barrier's_range_across_methods": {"eV": 0.23, "percent_of_their_mean": 25}, "zero-point_change_eV": -0.07, "rates": {"100 °C": {"prefactor_THz": 75.0, "log10_of_the_rate_per_second": {"r²SCAN": 2.6, "HSE06": 1.9, "DD-PBE0": 1.3, "HISS": -0.6, "HSE06, relaxed": 1.9}, "range_in_decades": 3.2, "H's_rate_over_D's": 1.3}, "250 °C": {"prefactor_THz": 49.0, "log10_of_the_rate_per_second": {"r²SCAN": 5.6, "HSE06": 5.2, "DD-PBE0": 4.7, "HISS": 3.4, "HSE06, relaxed": 5.2}, "range_in_decades": 2.3, "H's_rate_over_D's": 1.2}, "400 °C": {"prefactor_THz": 39.0, "log10_of_the_rate_per_second": {"r²SCAN": 7.3, "HSE06": 7.0, "DD-PBE0": 6.6, "HISS": 5.6, "HSE06, relaxed": 7.0}, "range_in_decades": 1.8, "H's_rate_over_D's": 1.2}}}]}], "note_on_the_runs": "A run of rough relaxations has up to four, with the time of all and the steps of the longest.", "run_times": ["rough r²SCAN relaxations of a search, in our DFT code, 11 runs (155 atoms): 74 to 2,342 s each on 4 vCPUs (AMD EPYC, Intel Xeon).", "rough r²SCAN bands, with their saddles and descents, in our DFT code, 58 runs (155 atoms): 346 to 5,045 s each on 4 vCPUs (AMD EPYC, Intel Xeon).", "r²SCAN saddle search and single point, in our DFT code, 5 runs (155 atoms): 211 to 762 s each on 8 vCPUs (AMD EPYC, Intel Xeon).", "single points in HSE06, DD-PBE0, HISS, with the search for lower states, in our DFT code, 10 runs (155 atoms): 35 to 66 s each on one H100.", "HSE06 saddle search and single point, in our DFT code, 4 runs (155 atoms): 29 to 42 s each on one H100.", "r²SCAN relaxation and single point, in our DFT code, 5 runs (155 atoms): 178 to 200 s each on 8 vCPUs (AMD EPYC, Intel Xeon).", "HSE06 relaxation and single point, in our DFT code, 5 runs (155 atoms): 20 to 35 s each on one H100.", "the whole cell's rough r²SCAN force constants, by finite differences, in our DFT code, 7 runs (155 atoms): 168 to 204 s each on one H100.", "HSE06 saddle search and single point, in our DFT code (155 atoms): 1,941 s on 16 vCPUs (Intel Xeon)."]}